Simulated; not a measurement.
{"formula": "(ClO2)NbF6", "space_group": "Pmmn", "property": "relaxed structure and formation energy", "method": {"name": "r²SCAN+rVV10", "program": "dft", "known_error": "On crystals of molecules or chains in our tests, it missed measured formation enthalpies by 0.07 eV per atom and volumes by 3% on average; but in 131 F-rich crystals, r²SCAN+rVV10, mostly without a U, made every volume smaller than the measured one, by 6% on average. Its competing phases and elements may have used any of our builds. Put on one zero, their energies agreed within 0.13 meV per atom in nine of ten, but about one magnetic run in fifty ended in another state."}, "notes": ["A learned potential took the relaxation's first steps, and DFT finished it. No distortion of lower symmetry was looked for, except any that an order of spins or orbitals brings, so the crystal may be unstable against one.", "The hull is built from a list of measured and predicted phases of these elements, in the same method. Most of those were relaxed by a learned potential and then loosely by DFT, which in a few left the potential's cell as it was.", "In our tests the cohesive energies of 22 transition metals missed by 0.4 eV per atom on average, and a compound carries its elements' errors in proportion.", "The cohesive energy is relative to free atoms, and not to free molecules.", "A label such as F1 counts that element's sites, in the structure's order.", "The formation energy is relative to bcc Nb, Cl₂ molecules, O₂ molecules and F₂ molecules.", "Our list of phases has no other structure of this formula, so none was compared.", "In a wide-gap oxide of Ti, V, Nb, Ta, Mo or W, the gap in r²SCAN+rVV10 is typically 0 to 15% below the measured edge of absorption, by our tests."], "values": {"formation_energy_eV_per_atom": -2.159, "energy_above_hull_meV_per_atom": 0, "cohesive_energy_eV_per_atom": 4.07, "band_gap_eV": 3.0, "gap_is_direct": false, "least_direct_gap_eV": 3.06, "density_g_per_cm3": 3.2, "volume_Å3_per_atom": 14.25, "magnetic_order": "none", "dimensions_of_bonding": 0, "is_polar": false, "nearest_neighbours_Å": {"Cl–O": 1.41, "Nb–F": 1.87}, "neighbours": {"Nb": "6 F (2 at 1.87, 2 at 1.89 and 2 at 1.95 Å) [NbF₆ octahedron, angles 84 to 94°]", "Cl": "2 O at 1.41 Å (117° apart) and 2 F at 2.32 Å", "O": "1 Cl at 1.41 Å", "F1": "1 Nb at 1.89 Å", "F2": "1 Nb at 1.87 Å", "F3": "1 Nb at 1.95 Å and 1 Cl at 2.32 Å (Nb–F–Cl 150°)"}, "lowest_mixture_of_other_formulas": [{"formula": "NbF5", "space_group": "C2/m", "share_of_atoms": 0.6, "formation_energy_eV_per_atom": -3.36, "structure_is_from": "the Materials Project"}, {"formula": "ClO2F", "space_group": "P2_12_12_1", "share_of_atoms": 0.4, "formation_energy_eV_per_atom": -0.319, "structure_is_from": "our own calculations"}], "energy_above_that_mixture_meV_per_atom": -15}, "structure": {"origin_choice": 2, "cell": {"a": 7.01, "b": 7.129, "c": 5.702}, "sites": [["Nb", "2a", 0.25, 0.25, 0.009], ["Cl", "2b", 0.25, 0.75, 0.372], ["O", "4e", 0.25, 0.5806, 0.5008], ["F", "4e", 0.25, -0.0157, 0.0038], ["F", "4f", 0.055, 0.25, 0.2327], ["F", "4f", 0.0643, 0.25, 0.7535]], "relaxed_in": "r²SCAN+rVV10", "before_relaxation": {"source": "a calculated one, made by putting other elements into a structure from the Materials Project or the Crystallography Open Database and relaxing it with the learned potential PET-OMat", "space_group": "Pmmn", "origin_choice": 2, "cell": {"a": 7.131, "b": 7.814, "c": 6.081}, "sites": [["Nb", "2a", 0.25, 0.25, 0.0115], ["Cl", "2b", 0.25, 0.75, 0.3522], ["O", "4e", 0.25, 0.5941, 0.4746], ["F", "4e", 0.25, 0.0033, 0.002], ["F", "4f", 0.0554, 0.25, 0.2257], ["F", "4f", 0.0617, 0.25, 0.7682]]}}, "notes_on_the_results": {"notes": ["Through its 6 F, Nb shares corners with 2 Cl. Through its 2 O and 2 F, Cl shares corners with 2 Nb.", "The strongest bonds, judged by their lengths, form separate NbF₆ and ClO₂ groups, and the shortest contact between those is Cl–F at 2.32 Å.", "No moments survive from a start with parallel spins.", "The band gap is indirect, from the zone-boundary point k = (0.5, 0.5, 0) to a point near k = (0.47, 0, 0.5). The least direct gap lies at the zone-boundary point k = (0.5, 0.5, 0). Here k is in the reciprocal axes of the conventional cell."]}, "run_times": {"relaxation_and_ground_state": ["r²SCAN+rVV10 single point (20 atoms, 36 k-points, spin-polarised): 11 s on 4 vCPUs (Intel Xeon 6975P-C).", "r²SCAN+rVV10 relaxation, 2 runs (20 atoms): 18 s (36 k-points, 10 steps) and 21 s (128 k-points, 2 steps) on 4 vCPUs.", "r²SCAN+rVV10 single point with band energies, 5 runs (20 atoms, 36 k-points): from 9 s (bands at 12 k-points) to 35 s (bands at 56 k-points) on 4 vCPUs (Intel Xeon), summing to 89 s.", "Together these used 9.3 vCPU-minutes."]}}